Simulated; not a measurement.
{"material": "amorphous B₁O₁.₀₉N₀.₂₇ on GaN", "family": "amorphous insulators on GaN and silicon carbide", "design": {"channel": "GaN", "host": "B", "guest": null, "share": 0.2, "nitrogen": 0.2}, "what": "one periodic stack of amorphous B₁O₁.₀₉N₀.₂₇ and GaN(0001), with two interfaces", "formula": "Ga120B60H18N138O72", "method": "Quenched from the melt with the learned potential PET-MAD, and partly relaxed in r²SCAN with the channel's inner planes held. The barriers use this stack's line-up, HSE06 edges for the channel, and dielectric-dependent PBE0 edges for the vibrating glass. The channel is two mirrored halves, whose backs are capped with hydrogen and face each other across a gap.", "check_against_measurements": {"summary": "Barriers for holes were compared with 18 photoemission values from three groups, mostly of simple oxides on GaN. A change of insulator within one group's values was 0.63 eV off, against 1.03 eV for predicting no change, but among the metal oxides alone it was hardly better than predicting no change. Barriers for electrons failed the same check (1.6 eV off, no better than no change), and oxynitrides, the interface's own dipole and the other properties are unchecked.", "properties": {"barrier for holes": {"bar": "missed, with an error in a change of 0.63 eV, where 0.5 was allowed and predicting no change gives 1.03", "least_change_taken_as_resolved": "0.65 eV"}}, "failed": {"barrier for electrons": "an error in a change of 1.63 eV, against a bar of 0.50 and 1.60 for predicting no change"}}, "known_limit": "Against 12 measured cases on GaN and SiC, ten of this method's conduction edges were within about 0.8 eV, as often high as low. MgO's was about 3 eV too low, and that of an oxide of Al and Ti 1.5 eV too high. So a change in the barrier for electrons between insulators was no better than predicting none.", "caveats": ["By our own rule, a cell is partly crystallised if its cations' strongest Bragg peak is over half a perfect crystal's. Glassy ones have 0.15 to 0.4 of it, and some lie between.", "The hybrid's gaps of these glasses can miss those of real films by about 2 eV either way. Silica's is 9.9 eV against a measured 8.9 (Afanas'ev and Stesmans, 2000), and MgO's barriers on GaN are 2.3 eV for holes and 0.1 for electrons, against a measured 1.2 and 2.8 (Supardan and colleagues, 2019)."], "quench_ps": 13.8, "partly_crystallised": false, "strongest_bragg_peak_of_the_cations": 0.173, "barriers_ev": {"electrons": 3.217, "holes": 1.997}, "r2scan_gap_at_one_k_point_ev": 0.399, "largest_force_left_ev_angstrom": 0.215, "structure_from_learned_potential": {"lattice_angstrom": [[9.567, 5.524, 0.0], [-9.567, 5.524, 0.0], [0.0, 0.0, 48.834]], "sites_fractional": [["Ga", 0.9996, 0.504, 0.5777], ["Ga", 0.1709, 0.8349, 0.5732], ["Ga", 0.9978, 0.9936, 0.5726], ["Ga", 0.1649, 0.3282, 0.5744], ["Ga", 0.3374, 0.6691, 0.5738], ["Ga", 0.3316, 0.1643, 0.5757], ["Ga", 0.5006, 0.5008, 0.5685], ["Ga", 0.6676, 0.8375, 0.576], ["Ga", 0.5036, 0.0045, 0.5755], ["Ga", 0.6707, 0.3317, 0.5752], ["Ga", 0.8335, 0.6615, 0.5747], ["Ga", 0.8329, 0.1684, 0.5753], ["N", 0.1696, 0.666, 0.5616], ["N", 0.3381, 0.0046, 0.5611], ["N", 0.1643, 0.1614, 0.5608], ["N", 0.3314, 0.4965, 0.5609], ["N", 0.5033, 0.8366, 0.5618], ["N", 0.5009, 0.3327, 0.5625], ["N", 0.6678, 0.6689, 0.562], ["N", 0.8347, 0.0016, 0.5615], ["N", 0.6684, 0.1673, 0.5596], ["N", 0.8338, 0.4973, 0.561], ["N", 0.9987, 0.8277, 0.5608], ["N", 0.0026, 0.3378, 0.5631], ["Ga", 0.1662, 0.6658, 0.5218], ["Ga", 0.335, 0.001, 0.5216], ["Ga", 0.1665, 0.1658, 0.5213], ["Ga", 0.3316, 0.4994, 0.5207], ["Ga", 0.5011, 0.835, 0.5219], ["Ga", 0.5006, 0.3312, 0.5214], ["Ga", 0.6688, 0.669, 0.5212], ["Ga", 0.8332, 0.001, 0.5217], ["Ga", 0.6668, 0.1664, 0.5212], ["Ga", 0.8337, 0.4989, 0.5218], ["Ga", 0.9999, 0.8323, 0.5212], ["Ga", 0.9993, 0.3342, 0.5225], ["N", 0.0, 0.5, 0.5083], ["N", 0.1667, 0.8333, 0.5083], ["N", 0.0, 0.0, 0.5083], ["N", 0.1667, 0.3333, 0.5083], ["N", 0.3333, 0.6667, 0.5083], ["N", 0.3333, 0.1667, 0.5083], ["N", 0.5, 0.5, 0.5083], ["N", 0.6667, 0.8333, 0.5083], ["N", 0.5, 0.0, 0.5083], ["N", 0.6667, 0.3333, 0.5083], ["N", 0.8333, 0.6667, 0.5083], ["N", 0.8333, 0.1667, 0.5083], ["Ga", 0.0, 0.5, 0.4682], ["Ga", 0.1667, 0.8333, 0.4682], ["Ga", 0.0, 0.0, 0.4682], ["Ga", 0.1667, 0.3333, 0.4682], ["Ga", 0.3333, 0.6667, 0.4682], ["Ga", 0.3333, 0.1667, 0.4682], ["Ga", 0.5, 0.5, 0.4682], ["Ga", 0.6667, 0.8333, 0.4682], ["Ga", 0.5, 0.0, 0.4682], ["Ga", 0.6667, 0.3333, 0.4682], ["Ga", 0.8333, 0.6667, 0.4682], ["Ga", 0.8333, 0.1667, 0.4682], ["N", 0.1667, 0.6667, 0.4551], ["N", 0.3333, 1.0, 0.4551], ["N", 0.1667, 0.1667, 0.4551], ["N", 0.3333, 0.5, 0.4551], ["N", 0.5, 0.8333, 0.4551], ["N", 0.5, 0.3333, 0.4551], ["N", 0.6667, 0.6667, 0.4551], ["N", 0.8333, 1.0, 0.4551], ["N", 0.6667, 0.1667, 0.4551], ["N", 0.8333, 0.5, 0.4551], ["N", 0.0, 0.8333, 0.4551], ["N", 1.0, 0.3333, 0.4551], ["Ga", 0.1667, 0.6667, 0.415], ["Ga", 0.3333, 1.0, 0.415], ["Ga", 0.1667, 0.1667, 0.415], ["Ga", 0.3333, 0.5, 0.415], ["Ga", 0.5, 0.8333, 0.415], ["Ga", 0.5, 0.3333, 0.415], ["Ga", 0.6667, 0.6667, 0.415], ["Ga", 0.8333, 1.0, 0.415], ["Ga", 0.6667, 0.1667, 0.415], ["Ga", 0.8333, 0.5, 0.415], ["Ga", 0.0, 0.8333, 0.415], ["Ga", 1.0, 0.3333, 0.415], ["N", 0.0, 0.5, 0.4019], ["N", 0.1667, 0.8333, 0.4019], ["N", 0.0, 0.0, 0.4019], ["N", 0.1667, 0.3333, 0.4019], ["N", 0.3333, 0.6667, 0.4019], ["N", 0.3333, 0.1667, 0.4019], ["N", 0.5, 0.5, 0.4019], ["N", 0.6667, 0.8333, 0.4019], ["N", 0.5, 0.0, 0.4019], ["N", 0.6667, 0.3333, 0.4019], ["N", 0.8333, 0.6667, 0.4019], ["N", 0.8333, 0.1667, 0.4019], ["Ga", 0.0, 0.5, 0.3618], ["Ga", 0.1667, 0.8333, 0.3618], ["Ga", 0.0, 0.0, 0.3618], ["Ga", 0.1667, 0.3333, 0.3618], ["Ga", 0.3333, 0.6667, 0.3618], ["Ga", 0.3333, 0.1667, 0.3618], ["Ga", 0.5, 0.5, 0.3618], ["Ga", 0.6667, 0.8333, 0.3618], ["Ga", 0.5, 0.0, 0.3618], ["Ga", 0.6667, 0.3333, 0.3618], ["Ga", 0.8333, 0.6667, 0.3618], ["Ga", 0.8333, 0.1667, 0.3618], ["N", 0.1667, 0.6667, 0.3487], ["N", 0.3333, 1.0, 0.3487], ["N", 0.1667, 0.1667, 0.3487], ["N", 0.3333, 0.5, 0.3487], ["N", 0.5, 0.8333, 0.3487], ["N", 0.5, 0.3333, 0.3487], ["N", 0.6667, 0.6667, 0.3487], ["N", 0.8333, 1.0, 0.3487], ["N", 0.6667, 0.1667, 0.3487], ["N", 0.8333, 0.5, 0.3487], ["N", 0.0, 0.8333, 0.3487], ["N", 1.0, 0.3333, 0.3487], ["H", 0.3333, 1.0, 0.3278], ["H", 0.1667, 0.1667, 0.3278], ["H", 0.3333, 0.5, 0.3278], ["H", 0.5, 0.8333, 0.3278], ["H", 0.6667, 0.6667, 0.3278], ["H", 0.6667, 0.1667, 0.3278], ["H", 0.8333, 0.5, 0.3278], ["H", 0.0, 0.8333, 0.3278], ["H", 1.0, 0.3333, 0.3278], ["Ga", 0.9956, 0.4894, 0.001], ["Ga", 0.1644, 0.8325, 0.0002], ["Ga", 0.0001, 0.0002, 0.0002], ["Ga", 0.1729, 0.3272, 0.0023], ["Ga", 0.3307, 0.6599, 0.9989], ["Ga", 0.3344, 0.1635, 0.0073], ["Ga", 0.4992, 0.4951, 0.0016], ["Ga", 0.6618, 0.8339, 0.9992], ["Ga", 0.5056, 0.9981, 0.9996], ["Ga", 0.6581, 0.3216, 0.0002], ["Ga", 0.8388, 0.6655, 0.9997], ["Ga", 0.8349, 0.1658, 0.0001], ["N", 0.1629, 0.6624, 0.0117], ["N", 0.3358, 0.996, 0.0129], ["N", 0.1658, 0.1594, 0.0157], ["N", 0.3346, 0.4969, 0.0137], ["N", 0.4928, 0.8264, 0.0135], ["N", 0.4991, 0.3315, 0.0156], ["N", 0.6685, 0.6658, 0.0107], ["N", 0.8317, 0.9976, 0.0126], ["N", 0.67, 0.1646, 0.0143], ["N", 0.8265, 0.4923, 0.0131], ["N", 0.9984, 0.8338, 0.0136], ["N", 0.0063, 0.3295, 0.0134], ["Ga", 0.1667, 0.666, 0.0526], ["Ga", 0.3341, 0.9977, 0.0538], ["Ga", 0.1651, 0.1654, 0.055], ["Ga", 0.3337, 0.5003, 0.0536], ["Ga", 0.499, 0.8323, 0.053], ["Ga", 0.5016, 0.3345, 0.0549], ["Ga", 0.6678, 0.6675, 0.0524], ["Ga", 0.8328, 0.9998, 0.0528], ["Ga", 0.6673, 0.1666, 0.0535], ["Ga", 0.832, 0.499, 0.0531], ["Ga", 0.9996, 0.8337, 0.0533], ["Ga", 0.0003, 0.3327, 0.0535], ["N", 0.0, 0.5, 0.0663], ["N", 0.1667, 0.8333, 0.0663], ["N", 0.0, 0.0, 0.0663], ["N", 0.1667, 0.3333, 0.0663], ["N", 0.3333, 0.6667, 0.0663], ["N", 0.3333, 0.1667, 0.0663], ["N", 0.5, 0.5, 0.0663], ["N", 0.6667, 0.8333, 0.0663], ["N", 0.5, 0.0, 0.0663], ["N", 0.6667, 0.3333, 0.0663], ["N", 0.8333, 0.6667, 0.0663], ["N", 0.8333, 0.1667, 0.0663], ["Ga", 0.0, 0.5, 0.1064], ["Ga", 0.1667, 0.8333, 0.1064], ["Ga", 0.0, 0.0, 0.1064], ["Ga", 0.1667, 0.3333, 0.1064], ["Ga", 0.3333, 0.6667, 0.1064], ["Ga", 0.3333, 0.1667, 0.1064], ["Ga", 0.5, 0.5, 0.1064], ["Ga", 0.6667, 0.8333, 0.1064], ["Ga", 0.5, 0.0, 0.1064], ["Ga", 0.6667, 0.3333, 0.1064], ["Ga", 0.8333, 0.6667, 0.1064], ["Ga", 0.8333, 0.1667, 0.1064], ["N", 0.1667, 0.6667, 0.1195], ["N", 0.3333, 1.0, 0.1195], ["N", 0.1667, 0.1667, 0.1195], ["N", 0.3333, 0.5, 0.1195], ["N", 0.5, 0.8333, 0.1195], ["N", 0.5, 0.3333, 0.1195], ["N", 0.6667, 0.6667, 0.1195], ["N", 0.8333, 1.0, 0.1195], ["N", 0.6667, 0.1667, 0.1195], ["N", 0.8333, 0.5, 0.1195], ["N", 0.0, 0.8333, 0.1195], ["N", 1.0, 0.3333, 0.1195], ["Ga", 0.1667, 0.6667, 0.1596], ["Ga", 0.3333, 1.0, 0.1596], ["Ga", 0.1667, 0.1667, 0.1596], ["Ga", 0.3333, 0.5, 0.1596], ["Ga", 0.5, 0.8333, 0.1596], ["Ga", 0.5, 0.3333, 0.1596], ["Ga", 0.6667, 0.6667, 0.1596], ["Ga", 0.8333, 1.0, 0.1596], ["Ga", 0.6667, 0.1667, 0.1596], ["Ga", 0.8333, 0.5, 0.1596], ["Ga", 0.0, 0.8333, 0.1596], ["Ga", 1.0, 0.3333, 0.1596], ["N", 0.0, 0.5, 0.1727], ["N", 0.1667, 0.8333, 0.1727], ["N", 0.0, 0.0, 0.1727], ["N", 0.1667, 0.3333, 0.1727], ["N", 0.3333, 0.6667, 0.1727], ["N", 0.3333, 0.1667, 0.1727], ["N", 0.5, 0.5, 0.1727], ["N", 0.6667, 0.8333, 0.1727], ["N", 0.5, 0.0, 0.1727], ["N", 0.6667, 0.3333, 0.1727], ["N", 0.8333, 0.6667, 0.1727], ["N", 0.8333, 0.1667, 0.1727], ["Ga", 0.0, 0.5, 0.2127], ["Ga", 0.1667, 0.8333, 0.2127], ["Ga", 0.0, 0.0, 0.2127], ["Ga", 0.1667, 0.3333, 0.2127], ["Ga", 0.3333, 0.6667, 0.2127], ["Ga", 0.3333, 0.1667, 0.2127], ["Ga", 0.5, 0.5, 0.2127], ["Ga", 0.6667, 0.8333, 0.2127], ["Ga", 0.5, 0.0, 0.2127], ["Ga", 0.6667, 0.3333, 0.2127], ["Ga", 0.8333, 0.6667, 0.2127], ["Ga", 0.8333, 0.1667, 0.2127], ["N", 0.1667, 0.6667, 0.2258], ["N", 0.3333, 1.0, 0.2258], ["N", 0.1667, 0.1667, 0.2258], ["N", 0.3333, 0.5, 0.2258], ["N", 0.5, 0.8333, 0.2258], ["N", 0.5, 0.3333, 0.2258], ["N", 0.6667, 0.6667, 0.2258], ["N", 0.8333, 1.0, 0.2258], ["N", 0.6667, 0.1667, 0.2258], ["N", 0.8333, 0.5, 0.2258], ["N", 0.0, 0.8333, 0.2258], ["N", 1.0, 0.3333, 0.2258], ["H", 0.3333, 1.0, 0.2467], ["H", 0.1667, 0.1667, 0.2467], ["H", 0.3333, 0.5, 0.2467], ["H", 0.5, 0.8333, 0.2467], ["H", 0.6667, 0.6667, 0.2467], ["H", 0.6667, 0.1667, 0.2467], ["H", 0.8333, 0.5, 0.2467], ["H", 0.0, 0.8333, 0.2467], ["H", 1.0, 0.3333, 0.2467], ["B", 0.3131, 0.5758, 0.9362], ["O", 0.1512, 0.8607, 0.9637], ["O", 0.8874, 0.1938, 0.7089], ["B", 0.0654, 0.2845, 0.8647], ["B", 0.8346, 0.2822, 0.8631], ["N", 0.8758, 0.9136, 0.6522], ["B", 0.671, 0.2702, 0.6849], ["B", 0.2908, 0.8108, 0.7073], ["N", 0.3365, 0.4818, 0.8161], ["B", 0.1512, 0.8346, 0.6336], ["O", 0.6958, 0.0797, 0.7403], ["B", 0.3715, 0.1947, 0.9087], ["O", 0.9031, 0.4221, 0.797], ["O", 0.8696, 0.6915, 0.6933], ["B", 0.2981, 0.9717, 0.7867], ["B", 0.2658, 0.011, 0.699], ["N", 0.5874, 0.1148, 0.6797], ["O", 0.5693, 0.9762, 0.7816], ["B", 0.3249, 0.5842, 0.6305], ["O", 0.2542, 0.0914, 0.7181], ["O", 0.7947, 0.1658, 0.6119], ["O", 0.6791, 0.7704, 0.8724], ["N", 0.2801, 0.0031, 0.7625], ["B", 0.573, 0.1418, 0.9493], ["N", 0.4416, 0.8589, 0.6991], ["B", 0.9095, 0.3215, 0.7009], ["N", 0.578, 0.2635, 0.9643], ["O", 0.7785, 0.5097, 0.8194], ["B", 0.7233, 0.2372, 0.9079], ["B", 0.5733, 0.9104, 0.9493], ["B", 0.0113, 0.8162, 0.895], ["O", 0.857, 0.2024, 0.963], ["O", 0.8136, 0.6248, 0.6115], ["O", 0.4766, 0.7881, 0.8777], ["B", 0.6251, 0.505, 0.7364], ["B", 0.8345, 0.0579, 0.8654], ["O", 0.1377, 0.3535, 0.8877], ["B", 0.0861, 0.161, 0.6691], ["B", 0.4081, 0.7381, 0.7175], ["N", 0.4589, 0.7156, 0.7924], ["O", 0.9587, 0.9478, 0.6108], ["B", 0.7707, 0.3885, 0.7287], ["B", 0.8075, 0.607, 0.671], ["B", 0.8816, 0.3165, 0.9489], ["B", 0.664, 0.4917, 0.8335], ["B", 0.3734, 0.4896, 0.6715], ["O", 0.0943, 0.1955, 0.9241], ["N", 0.2892, 0.4363, 0.9289], ["O", 0.9068, 0.0868, 0.7492], ["N", 0.3792, 0.258, 0.935], ["N", 0.9039, 0.6698, 0.9614], ["O", 0.3033, 0.1804, 0.6126], ["B", 0.5134, 0.8422, 0.7854], ["B", 0.79, 0.736, 0.7073], ["O", 0.2742, 0.5117, 0.7698], ["O", 0.6997, 0.8412, 0.613], ["O", 0.286, 0.5122, 0.6892], ["B", 0.9162, 0.5573, 0.9576], ["B", 0.4767, 0.1564, 0.6732], ["O", 0.8607, 0.3992, 0.7493], ["B", 0.018, 0.9586, 0.639], ["B", 0.6709, 0.1688, 0.6129], ["B", 0.1194, 0.6076, 0.6326], ["O", 0.45, 0.2717, 0.8874], ["O", 0.8747, 0.3902, 0.845], ["B", 0.1731, 0.3309, 0.9129], ["O", 0.1193, 0.1194, 0.6446], ["B", 0.1772, 0.3737, 0.7698], ["O", 0.4953, 0.7026, 0.7284], ["N", 0.3195, 0.946, 0.8126], ["O", 0.4046, 0.5454, 0.6465], ["O", 0.5436, 0.046, 0.6119], ["B", 0.8262, 0.3471, 0.7753], ["B", 0.5307, 0.9859, 0.6895], ["B", 0.1497, 0.4123, 0.6854], ["O", 0.4978, 0.4904, 0.7457], ["O", 0.6583, 0.4036, 0.7356], ["N", 0.543, 0.0139, 0.962], ["O", 0.5463, 0.8795, 0.9218], ["N", 0.9112, 0.2065, 0.8649], ["N", 0.9445, 0.4552, 0.9621], ["B", 0.496, 0.369, 0.8676], ["O", 0.4113, 0.4136, 0.8569], ["B", 0.8217, 0.8933, 0.6249], ["B", 0.8217, 0.8389, 0.8747], ["O", 0.0802, 0.8845, 0.6482], ["B", 0.3342, 0.3584, 0.9467], ["B", 0.5551, 0.4263, 0.6734], ["O", 0.3872, 0.6663, 0.6091], ["B", 0.3605, 0.5722, 0.7922], ["O", 0.0377, 0.4251, 0.6937], ["O", 0.8818, 0.7654, 0.8838], ["O", 0.1654, 0.2963, 0.6115], ["B", 0.2059, 0.2092, 0.6208], ["B", 0.5536, 0.6243, 0.7342], ["B", 0.6135, 0.8484, 0.8702], ["O", 0.3389, 0.0699, 0.6752], ["O", 0.6005, 0.1609, 0.9215], ["N", 0.693, 0.6507, 0.7281], ["O", 0.3589, 0.9921, 0.8641], ["O", 0.3168, 0.6133, 0.9628], ["O", 0.2136, 0.8704, 0.7045], ["O", 0.3294, 0.6655, 0.915], ["O", 0.664, 0.5553, 0.6693], ["O", 0.4691, 0.4268, 0.9648], ["O", 0.5815, 0.5403, 0.8228], ["B", 0.8905, 0.5801, 0.6252], ["B", 0.4918, 0.314, 0.9539], ["O", 0.1252, 0.8627, 0.878], ["O", 0.8783, 0.5711, 0.6538], ["B", 0.0507, 0.1519, 0.7491], ["O", 0.0293, 0.8179, 0.9221], ["O", 0.21, 0.2735, 0.9667], ["O", 0.6267, 0.4152, 0.8572], ["O", 0.724, 0.2471, 0.8802], ["B", 0.8902, 0.9421, 0.6802], ["N", 0.0002, 0.557, 0.6147], ["B", 0.8306, 0.1194, 0.7322], ["B", 0.3381, 0.9645, 0.8382], ["O", 0.4285, 0.4105, 0.6808], ["O", 0.2842, 0.0533, 0.9054], ["O", 0.1225, 0.3062, 0.7944], ["O", 0.1088, 0.0734, 0.755], ["O", 0.137, 0.2929, 0.8418], ["O", 0.6903, 0.9865, 0.863], ["O", 0.2707, 0.7, 0.7235], ["O", 0.1882, 0.5345, 0.6378], ["B", 0.0339, 0.792, 0.9489], ["O", 0.1987, 0.8816, 0.6086], ["O", 0.6739, 0.2961, 0.6118], ["O", 0.8482, 0.3126, 0.9218], ["O", 0.6319, 0.846, 0.963], ["O", 0.0112, 0.063, 0.6885], ["N", 0.79, 0.3469, 0.7021], ["O", 0.7155, 0.2143, 0.7806], ["B", 0.2153, 0.0548, 0.7454], ["B", 0.255, 0.97, 0.8832], ["B", 0.8499, 0.4381, 0.8214], ["B", 0.0992, 0.1619, 0.9509], ["B", 0.197, 0.3598, 0.8181], ["O", 0.132, 0.2963, 0.6722], ["O", 0.0142, 0.0408, 0.9632], ["O", 0.9005, 0.9811, 0.8704], ["O", 0.1282, 0.296, 0.7465], ["B", 0.4489, 0.777, 0.9054], ["N", 0.5701, 0.3034, 0.6744], ["B", 0.4461, 0.4854, 0.8324], ["O", 0.8043, 0.8636, 0.7016], ["O", 0.1718, 0.7333, 0.6462], ["B", 0.6625, 0.0912, 0.7668]]}, "structure_after_r2scan": {"lattice_angstrom": [[9.567, 5.524, 0.0], [-9.567, 5.524, 0.0], [0.0, 0.0, 48.834]], "sites_fractional": [["Ga", 0.998, 0.5058, 0.5781], ["Ga", 0.1693, 0.8352, 0.5731], ["Ga", 0.998, 0.9938, 0.573], ["Ga", 0.1643, 0.3305, 0.5738], ["Ga", 0.3376, 0.6692, 0.5736], ["Ga", 0.3285, 0.1645, 0.5767], ["Ga", 0.4997, 0.5016, 0.5691], ["Ga", 0.6682, 0.8377, 0.5759], ["Ga", 0.503, 0.0048, 0.5752], ["Ga", 0.6689, 0.3317, 0.5753], ["Ga", 0.8319, 0.662, 0.5742], ["Ga", 0.8325, 0.1691, 0.5751], ["N", 0.1693, 0.667, 0.5619], ["N", 0.3372, 0.0058, 0.5613], ["N", 0.1634, 0.1624, 0.561], ["N", 0.3312, 0.4973, 0.5606], ["N", 0.5036, 0.8373, 0.5616], ["N", 0.4988, 0.3324, 0.5629], ["N", 0.6668, 0.6691, 0.5616], ["N", 0.8352, 0.0028, 0.5615], ["N", 0.6678, 0.168, 0.5596], ["N", 0.8324, 0.4972, 0.561], ["N", 0.9975, 0.8282, 0.5606], ["N", 0.0011, 0.3393, 0.5631], ["Ga", 0.1662, 0.666, 0.5219], ["Ga", 0.335, 0.0015, 0.5218], ["Ga", 0.1664, 0.1658, 0.5214], ["Ga", 0.3317, 0.4995, 0.5206], ["Ga", 0.5013, 0.8352, 0.5219], ["Ga", 0.5001, 0.3311, 0.5217], ["Ga", 0.6684, 0.6688, 0.5212], ["Ga", 0.8334, 0.0012, 0.5218], ["Ga", 0.6668, 0.1666, 0.5212], ["Ga", 0.8336, 0.4988, 0.5218], ["Ga", 0.9997, 0.8325, 0.5211], ["Ga", 0.9991, 0.3346, 0.5226], ["N", 0.0, 0.5, 0.5083], ["N", 0.1667, 0.8333, 0.5083], ["N", 0.0, 0.0, 0.5083], ["N", 0.1667, 0.3333, 0.5083], ["N", 0.3333, 0.6667, 0.5083], ["N", 0.3333, 0.1667, 0.5083], ["N", 0.5, 0.5, 0.5083], ["N", 0.6667, 0.8333, 0.5083], ["N", 0.5, 0.0, 0.5083], ["N", 0.6667, 0.3333, 0.5083], ["N", 0.8333, 0.6667, 0.5083], ["N", 0.8333, 0.1667, 0.5083], ["Ga", 0.0, 0.5, 0.4682], ["Ga", 0.1667, 0.8333, 0.4682], ["Ga", 0.0, 0.0, 0.4682], ["Ga", 0.1667, 0.3333, 0.4682], ["Ga", 0.3333, 0.6667, 0.4682], ["Ga", 0.3333, 0.1667, 0.4682], ["Ga", 0.5, 0.5, 0.4682], ["Ga", 0.6667, 0.8333, 0.4682], ["Ga", 0.5, 0.0, 0.4682], ["Ga", 0.6667, 0.3333, 0.4682], ["Ga", 0.8333, 0.6667, 0.4682], ["Ga", 0.8333, 0.1667, 0.4682], ["N", 0.1667, 0.6667, 0.4551], ["N", 0.3333, 1.0, 0.4551], ["N", 0.1667, 0.1667, 0.4551], ["N", 0.3333, 0.5, 0.4551], ["N", 0.5, 0.8333, 0.4551], ["N", 0.5, 0.3333, 0.4551], ["N", 0.6667, 0.6667, 0.4551], ["N", 0.8333, 1.0, 0.4551], ["N", 0.6667, 0.1667, 0.4551], ["N", 0.8333, 0.5, 0.4551], ["N", 0.0, 0.8333, 0.4551], ["N", 1.0, 0.3333, 0.4551], ["Ga", 0.1667, 0.6667, 0.415], ["Ga", 0.3333, 1.0, 0.415], ["Ga", 0.1667, 0.1667, 0.415], ["Ga", 0.3333, 0.5, 0.415], ["Ga", 0.5, 0.8333, 0.415], ["Ga", 0.5, 0.3333, 0.415], ["Ga", 0.6667, 0.6667, 0.415], ["Ga", 0.8333, 1.0, 0.415], ["Ga", 0.6667, 0.1667, 0.415], ["Ga", 0.8333, 0.5, 0.415], ["Ga", 0.0, 0.8333, 0.415], ["Ga", 1.0, 0.3333, 0.415], ["N", 0.0, 0.5, 0.4019], ["N", 0.1667, 0.8333, 0.4019], ["N", 0.0, 0.0, 0.4019], ["N", 0.1667, 0.3333, 0.4019], ["N", 0.3333, 0.6667, 0.4019], ["N", 0.3333, 0.1667, 0.4019], ["N", 0.5, 0.5, 0.4019], ["N", 0.6667, 0.8333, 0.4019], ["N", 0.5, 0.0, 0.4019], ["N", 0.6667, 0.3333, 0.4019], ["N", 0.8333, 0.6667, 0.4019], ["N", 0.8333, 0.1667, 0.4019], ["Ga", 0.0, 0.5, 0.3618], ["Ga", 0.1667, 0.8333, 0.3618], ["Ga", 0.0, 0.0, 0.3618], ["Ga", 0.1667, 0.3333, 0.3618], ["Ga", 0.3333, 0.6667, 0.3618], ["Ga", 0.3333, 0.1667, 0.3618], ["Ga", 0.5, 0.5, 0.3618], ["Ga", 0.6667, 0.8333, 0.3618], ["Ga", 0.5, 0.0, 0.3618], ["Ga", 0.6667, 0.3333, 0.3618], ["Ga", 0.8333, 0.6667, 0.3618], ["Ga", 0.8333, 0.1667, 0.3618], ["N", 0.1667, 0.6667, 0.3487], ["N", 0.3333, 1.0, 0.3487], ["N", 0.1667, 0.1667, 0.3487], ["N", 0.3333, 0.5, 0.3487], ["N", 0.5, 0.8333, 0.3487], ["N", 0.5, 0.3333, 0.3487], ["N", 0.6667, 0.6667, 0.3487], ["N", 0.8333, 1.0, 0.3487], ["N", 0.6667, 0.1667, 0.3487], ["N", 0.8333, 0.5, 0.3487], ["N", 0.0, 0.8333, 0.3487], ["N", 1.0, 0.3333, 0.3487], ["H", 0.3333, 1.0, 0.3278], ["H", 0.1667, 0.1667, 0.3278], ["H", 0.3333, 0.5, 0.3278], ["H", 0.5, 0.8333, 0.3278], ["H", 0.6667, 0.6667, 0.3278], ["H", 0.6667, 0.1667, 0.3278], ["H", 0.8333, 0.5, 0.3278], ["H", 0.0, 0.8333, 0.3278], ["H", 1.0, 0.3333, 0.3278], ["Ga", 0.9966, 0.493, 0.0004], ["Ga", 0.1655, 0.837, 0.9999], ["Ga", 0.0011, 0.0048, 0.9994], ["Ga", 0.1733, 0.3299, 0.0021], ["Ga", 0.3317, 0.6647, 0.9985], ["Ga", 0.3364, 0.1669, 0.0062], ["Ga", 0.4997, 0.4991, 0.0015], ["Ga", 0.6631, 0.8382, 0.9988], ["Ga", 0.5048, 0.0001, 0.9997], ["Ga", 0.6554, 0.3234, 0.9998], ["Ga", 0.841, 0.6697, 0.9988], ["Ga", 0.8341, 0.1691, 0.9989], ["N", 0.1633, 0.6659, 0.0116], ["N", 0.3362, 0.9992, 0.0132], ["N", 0.1675, 0.1624, 0.0153], ["N", 0.3345, 0.5008, 0.0133], ["N", 0.4942, 0.8292, 0.0136], ["N", 0.4993, 0.3357, 0.0157], ["N", 0.6702, 0.6697, 0.0104], ["N", 0.8331, 0.0023, 0.0123], ["N", 0.6701, 0.1679, 0.014], ["N", 0.8268, 0.4955, 0.0125], ["N", 0.9988, 0.8377, 0.0133], ["N", 0.0061, 0.3322, 0.0129], ["Ga", 0.1667, 0.6665, 0.0524], ["Ga", 0.3342, 0.9985, 0.0536], ["Ga", 0.1654, 0.1655, 0.0546], ["Ga", 0.3336, 0.5008, 0.0534], ["Ga", 0.4991, 0.8327, 0.053], ["Ga", 0.5013, 0.3346, 0.0548], ["Ga", 0.6682, 0.6681, 0.0522], ["Ga", 0.8331, 0.0006, 0.0525], ["Ga", 0.6674, 0.167, 0.0532], ["Ga", 0.8317, 0.4993, 0.0527], ["Ga", 0.9995, 0.8342, 0.0531], ["Ga", 0.0001, 0.3328, 0.0532], ["N", 0.0, 0.5, 0.0663], ["N", 0.1667, 0.8333, 0.0663], ["N", 0.0, 0.0, 0.0663], ["N", 0.1667, 0.3333, 0.0663], ["N", 0.3333, 0.6667, 0.0663], ["N", 0.3333, 0.1667, 0.0663], ["N", 0.5, 0.5, 0.0663], ["N", 0.6667, 0.8333, 0.0663], ["N", 0.5, 0.0, 0.0663], ["N", 0.6667, 0.3333, 0.0663], ["N", 0.8333, 0.6667, 0.0663], ["N", 0.8333, 0.1667, 0.0663], ["Ga", 0.0, 0.5, 0.1064], ["Ga", 0.1667, 0.8333, 0.1064], ["Ga", 0.0, 0.0, 0.1064], ["Ga", 0.1667, 0.3333, 0.1064], ["Ga", 0.3333, 0.6667, 0.1064], ["Ga", 0.3333, 0.1667, 0.1064], ["Ga", 0.5, 0.5, 0.1064], ["Ga", 0.6667, 0.8333, 0.1064], ["Ga", 0.5, 0.0, 0.1064], ["Ga", 0.6667, 0.3333, 0.1064], ["Ga", 0.8333, 0.6667, 0.1064], ["Ga", 0.8333, 0.1667, 0.1064], ["N", 0.1667, 0.6667, 0.1195], ["N", 0.3333, 1.0, 0.1195], ["N", 0.1667, 0.1667, 0.1195], ["N", 0.3333, 0.5, 0.1195], ["N", 0.5, 0.8333, 0.1195], ["N", 0.5, 0.3333, 0.1195], ["N", 0.6667, 0.6667, 0.1195], ["N", 0.8333, 1.0, 0.1195], ["N", 0.6667, 0.1667, 0.1195], ["N", 0.8333, 0.5, 0.1195], ["N", 0.0, 0.8333, 0.1195], ["N", 1.0, 0.3333, 0.1195], ["Ga", 0.1667, 0.6667, 0.1596], ["Ga", 0.3333, 1.0, 0.1596], ["Ga", 0.1667, 0.1667, 0.1596], ["Ga", 0.3333, 0.5, 0.1596], ["Ga", 0.5, 0.8333, 0.1596], ["Ga", 0.5, 0.3333, 0.1596], ["Ga", 0.6667, 0.6667, 0.1596], ["Ga", 0.8333, 1.0, 0.1596], ["Ga", 0.6667, 0.1667, 0.1596], ["Ga", 0.8333, 0.5, 0.1596], ["Ga", 0.0, 0.8333, 0.1596], ["Ga", 1.0, 0.3333, 0.1596], ["N", 0.0, 0.5, 0.1727], ["N", 0.1667, 0.8333, 0.1727], ["N", 0.0, 0.0, 0.1727], ["N", 0.1667, 0.3333, 0.1727], ["N", 0.3333, 0.6667, 0.1727], ["N", 0.3333, 0.1667, 0.1727], ["N", 0.5, 0.5, 0.1727], ["N", 0.6667, 0.8333, 0.1727], ["N", 0.5, 0.0, 0.1727], ["N", 0.6667, 0.3333, 0.1727], ["N", 0.8333, 0.6667, 0.1727], ["N", 0.8333, 0.1667, 0.1727], ["Ga", 0.0, 0.5, 0.2127], ["Ga", 0.1667, 0.8333, 0.2127], ["Ga", 0.0, 0.0, 0.2127], ["Ga", 0.1667, 0.3333, 0.2127], ["Ga", 0.3333, 0.6667, 0.2127], ["Ga", 0.3333, 0.1667, 0.2127], ["Ga", 0.5, 0.5, 0.2127], ["Ga", 0.6667, 0.8333, 0.2127], ["Ga", 0.5, 0.0, 0.2127], ["Ga", 0.6667, 0.3333, 0.2127], ["Ga", 0.8333, 0.6667, 0.2127], ["Ga", 0.8333, 0.1667, 0.2127], ["N", 0.1667, 0.6667, 0.2258], ["N", 0.3333, 1.0, 0.2258], ["N", 0.1667, 0.1667, 0.2258], ["N", 0.3333, 0.5, 0.2258], ["N", 0.5, 0.8333, 0.2258], ["N", 0.5, 0.3333, 0.2258], ["N", 0.6667, 0.6667, 0.2258], ["N", 0.8333, 1.0, 0.2258], ["N", 0.6667, 0.1667, 0.2258], ["N", 0.8333, 0.5, 0.2258], ["N", 0.0, 0.8333, 0.2258], ["N", 1.0, 0.3333, 0.2258], ["H", 0.3333, 1.0, 0.2467], ["H", 0.1667, 0.1667, 0.2467], ["H", 0.3333, 0.5, 0.2467], ["H", 0.5, 0.8333, 0.2467], ["H", 0.6667, 0.6667, 0.2467], ["H", 0.6667, 0.1667, 0.2467], ["H", 0.8333, 0.5, 0.2467], ["H", 0.0, 0.8333, 0.2467], ["H", 1.0, 0.3333, 0.2467], ["B", 0.3141, 0.5937, 0.9357], ["O", 0.1573, 0.8744, 0.9638], ["O", 0.9097, 0.2464, 0.7222], ["B", 0.0425, 0.3571, 0.8681], ["B", 0.8085, 0.3402, 0.8656], ["N", 0.8776, 0.9118, 0.6522], ["B", 0.6892, 0.316, 0.6943], ["B", 0.3108, 0.8487, 0.7087], ["N", 0.3241, 0.5755, 0.8196], ["B", 0.156, 0.8527, 0.6339], ["O", 0.7234, 0.1559, 0.7557], ["B", 0.3527, 0.2149, 0.9064], ["O", 0.8736, 0.5367, 0.8036], ["O", 0.871, 0.7122, 0.6941], ["B", 0.3073, 0.0465, 0.7776], ["B", 0.2692, 0.0303, 0.692], ["N", 0.6206, 0.1624, 0.6869], ["O", 0.6281, 0.0551, 0.7994], ["B", 0.3264, 0.5925, 0.6311], ["O", 0.2192, 0.0998, 0.7066], ["O", 0.7941, 0.1675, 0.6116], ["O", 0.6871, 0.8355, 0.877], ["N", 0.2909, 0.0625, 0.7521], ["B", 0.5578, 0.1403, 0.9494], ["N", 0.4677, 0.9057, 0.7052], ["B", 0.9226, 0.3619, 0.7094], ["N", 0.5626, 0.2608, 0.9648], ["O", 0.7634, 0.6063, 0.8352], ["B", 0.6991, 0.2584, 0.9089], ["B", 0.5707, 0.9155, 0.9496], ["B", 0.0181, 0.8628, 0.8967], ["O", 0.8478, 0.2089, 0.962], ["O", 0.8096, 0.628, 0.6108], ["O", 0.469, 0.825, 0.8776], ["B", 0.639, 0.5432, 0.7436], ["B", 0.822, 0.1219, 0.8701], ["O", 0.1155, 0.38, 0.8918], ["B", 0.0643, 0.1871, 0.6674], ["B", 0.4244, 0.7791, 0.7225], ["N", 0.4693, 0.7915, 0.7916], ["O", 0.9653, 0.9546, 0.6112], ["B", 0.7896, 0.4353, 0.7383], ["B", 0.8134, 0.6332, 0.671], ["B", 0.871, 0.3247, 0.9487], ["B", 0.6339, 0.5694, 0.8448], ["B", 0.377, 0.5142, 0.6744], ["O", 0.0945, 0.2102, 0.9241], ["N", 0.2857, 0.452, 0.9298], ["O", 0.933, 0.1564, 0.7635], ["N", 0.3815, 0.2782, 0.9331], ["N", 0.9119, 0.6814, 0.9602], ["O", 0.2947, 0.1861, 0.6133], ["B", 0.548, 0.9209, 0.7948], ["B", 0.7886, 0.7552, 0.7075], ["O", 0.2893, 0.5776, 0.7708], ["O", 0.7053, 0.8427, 0.6125], ["O", 0.2852, 0.5354, 0.6906], ["B", 0.9225, 0.5678, 0.9567], ["B", 0.5067, 0.1958, 0.6778], ["O", 0.882, 0.4539, 0.7591], ["B", 0.0236, 0.9748, 0.6403], ["B", 0.669, 0.1682, 0.6131], ["B", 0.1202, 0.6206, 0.6325], ["O", 0.3582, 0.2902, 0.884], ["O", 0.85, 0.4536, 0.8492], ["B", 0.1655, 0.3496, 0.9142], ["O", 0.109, 0.1366, 0.6454], ["B", 0.1862, 0.442, 0.7737], ["O", 0.5046, 0.7338, 0.7325], ["N", 0.3305, 0.0312, 0.804], ["O", 0.4039, 0.5564, 0.6482], ["O", 0.5425, 0.0446, 0.6115], ["B", 0.8403, 0.43, 0.7861], ["B", 0.561, 0.0332, 0.6969], ["B", 0.1499, 0.4362, 0.686], ["O", 0.5211, 0.5404, 0.7553], ["O", 0.6729, 0.4429, 0.7457], ["N", 0.5347, 0.0148, 0.962], ["O", 0.5415, 0.8829, 0.9225], ["N", 0.8892, 0.2693, 0.8675], ["N", 0.9491, 0.4644, 0.9615], ["B", 0.4333, 0.4118, 0.87], ["O", 0.3617, 0.4697, 0.8589], ["B", 0.8271, 0.8938, 0.6246], ["B", 0.8283, 0.9149, 0.881], ["O", 0.104, 0.9186, 0.6499], ["B", 0.3352, 0.3739, 0.9463], ["B", 0.5661, 0.4614, 0.6779], ["O", 0.3892, 0.6637, 0.6084], ["B", 0.3645, 0.6512, 0.7934], ["O", 0.0388, 0.4477, 0.6953], ["O", 0.8914, 0.8484, 0.8922], ["O", 0.1651, 0.3094, 0.6111], ["B", 0.2013, 0.2208, 0.6215], ["B", 0.5666, 0.6605, 0.7391], ["B", 0.6108, 0.902, 0.8733], ["O", 0.3739, 0.0994, 0.673], ["O", 0.581, 0.1613, 0.9215], ["N", 0.6962, 0.6747, 0.7291], ["O", 0.3413, 0.0358, 0.8565], ["O", 0.3302, 0.645, 0.9615], ["O", 0.2293, 0.8953, 0.6998], ["O", 0.3229, 0.6753, 0.9133], ["O", 0.67, 0.5832, 0.6684], ["O", 0.4692, 0.4365, 0.9647], ["O", 0.5606, 0.6257, 0.8329], ["B", 0.8911, 0.592, 0.6254], ["B", 0.4844, 0.3193, 0.9535], ["O", 0.1155, 0.9072, 0.8756], ["O", 0.8851, 0.5967, 0.654], ["B", 0.0692, 0.2045, 0.7544], ["O", 0.0501, 0.8257, 0.9208], ["O", 0.2118, 0.2818, 0.9665], ["O", 0.5728, 0.4664, 0.8646], ["O", 0.6947, 0.2956, 0.8825], ["B", 0.872, 0.9582, 0.6787], ["N", 0.9992, 0.5661, 0.6149], ["B", 0.854, 0.1863, 0.7468], ["B", 0.3314, 0.0294, 0.8301], ["O", 0.4414, 0.448, 0.6858], ["O", 0.3017, 0.0748, 0.9027], ["O", 0.1088, 0.4022, 0.7977], ["O", 0.1013, 0.11, 0.7455], ["O", 0.1083, 0.4255, 0.8453], ["O", 0.6779, 0.0412, 0.8672], ["O", 0.2837, 0.7365, 0.7251], ["O", 0.1905, 0.5496, 0.6376], ["B", 0.0437, 0.804, 0.948], ["O", 0.1866, 0.891, 0.6079], ["O", 0.6703, 0.2949, 0.6118], ["O", 0.8244, 0.3278, 0.9228], ["O", 0.6396, 0.8595, 0.9629], ["O", 0.962, 0.098, 0.6845], ["N", 0.8069, 0.3923, 0.7117], ["O", 0.7574, 0.2954, 0.7959], ["B", 0.2061, 0.0918, 0.735], ["B", 0.2513, 0.0049, 0.8788], ["B", 0.8264, 0.5288, 0.8302], ["B", 0.0999, 0.1731, 0.9506], ["B", 0.1782, 0.4672, 0.8214], ["O", 0.1346, 0.3248, 0.6711], ["O", 0.0143, 0.05, 0.9625], ["O", 0.898, 0.0556, 0.8756], ["O", 0.1645, 0.3452, 0.7543], ["B", 0.4403, 0.7928, 0.9051], ["N", 0.587, 0.3428, 0.6823], ["B", 0.4189, 0.5653, 0.8379], ["O", 0.7944, 0.8783, 0.7005], ["O", 0.1741, 0.7484, 0.6453], ["B", 0.7053, 0.1703, 0.7831]]}, "definitions": "The barrier for holes is the channel's valence edge less the insulator's, and that for electrons is the insulator's conduction edge less the channel's. By our own rule, the glass's valence edge passes over one filled level for every 20 anions, which in oxides usually puts it 0.2 to 0.7 eV under the highest, and with nitrogen can put it further. Its conduction edge passes over up to as many empty levels that are spread over fewer than ten atoms.", "run_times": ["r²SCAN and HSE06 on the channel's crystal (4 atoms): 11 s on 16 vCPUs (Intel Xeon).", "melt, quench and vibrations of the glass with PET-MAD, 6 runs (137 atoms): 1,628 to 3,449 s each on 4 vCPUs (AMD EPYC, Intel Xeon).", "r²SCAN relaxation of the glass in the DFT code, 6 runs (137 atoms): 357 to 791 s each on 16 vCPUs (AMD EPYC, Intel Xeon).", "levels of the glass in the DFT code, once with HSE06 and twice with dielectric-dependent PBE0, 6 runs (137 atoms): 206 to 301 s each on 16 vCPUs (AMD EPYC).", "melt and quench of the insulator on the channel with PET-MAD, 10 runs (318 atoms): 726 to 1,515 s each on 16 vCPUs (AMD EPYC, Intel Xeon).", "r²SCAN relaxation of the stack in the DFT code, 10 runs (408 atoms): 439 to 1,673 s each on 16 vCPUs (AMD EPYC, Intel Xeon)."]}